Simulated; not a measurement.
{"formula": "C11H6Cl2FN", "space_group": "P-1", "property": "Bader charges", "method": {"name": "r²SCAN+rVV10, with Bader's analysis of the density", "program": "our DFT code", "known_error": "In our tests on over 100 crystals, our DFT code's and VASP's mean charges of an element differed by 0.01 e in the median, and by about 0.3 e at most, in perchlorates, where our DFT code's match a calculation with all the electrons."}, "notes": ["Sites are numbered by element in the order of the structure's list, and are given only where an element's atoms differ by 0.05 e or more.", "A Bader charge is not an oxidation state: in a salt it's usually smaller, and in an alloy it also counts how the atoms share the space.", "Our own script averages the atoms' charges, and gives any maximum of the density on a bond between two like atoms of a non-metal or metalloid to those atoms.", "The remaining notes are on the crystal's structure and ground state.", "In a crystal of molecules, the gap in r²SCAN+rVV10 was typically 35 to 45% narrower than by G₀W₀ in our tests."], "structure": {"cell": {"a": 3.716, "b": 11.001, "c": 11.929, "alpha": 102.2, "beta": 95.8, "gamma": 91.03}, "sites": [["C", "2i", 0.0762, 0.0543, 0.3115], ["C", "2i", 0.0779, 0.8263, 0.2123], ["C", "2i", 0.0886, 0.4295, 0.8123], ["C", "2i", 0.0832, 0.6396, 0.291], ["C", "2i", 0.0901, 0.2456, 0.8913], ["C", "2i", 0.1409, 0.178, 0.3088], ["C", "2i", 0.1526, 0.96, 0.2191], ["C", "2i", 0.1704, 0.3714, 0.9036], ["C", "2i", 0.1695, 0.7662, 0.3032], ["C", "2i", 0.2812, 0.2004, 0.2114], ["C", "2i", 0.2889, 0.997, 0.1263], ["H", "2i", 0.0412, 0.9686, 0.6158], ["H", "2i", 0.0837, 0.2538, 0.3781], ["H", "2i", 0.1542, 0.5273, 0.8194], ["H", "2i", 0.165, 0.2008, 0.9625], ["H", "2i", 0.3003, 0.4241, 0.9852], ["H", "2i", 0.3517, 0.9285, 0.0518], ["N", "2i", 0.3535, 0.116, 0.1226], ["Cl", "2i", 0.1899, 0.5665, 0.4038], ["Cl", "2i", 0.4026, 0.8462, 0.4311], ["F", "2i", 0.3519, 0.3187, 0.2043]], "relaxed_in": "r²SCAN+rVV10", "starting_structure": "a measured one from the Crystallography Open Database"}, "values": {"mean_charges_e": {"C": 0.17, "H": 0.09, "N": -1.33, "Cl": -0.23, "F": -0.69}, "charges_of_unlike_sites_e": {"C1": -0.02, "C2": 0.03, "C3": 0.02, "C4": 0.09, "C5": -0.03, "C6": 0.03, "C7": 0.0, "C8": -0.02, "C9": 0.09, "C10": 1.17, "C11": 0.55, "H1": 0.09, "H2": 0.11, "H3": 0.1, "H4": 0.1, "H5": 0.06, "H6": 0.11}, "mean_basin_volumes_Å3": {"C": 9.7, "H": 6.2, "N": 15.4, "Cl": 28.2, "F": 16.8}}, "ground_state": {"method": "r²SCAN+rVV10", "program": "our DFT code", "energy_above_hull_meV_per_atom": 305, "magnetic_order": "none"}, "notes_on_the_results": {"notes": ["The remaining notes are on the crystal's structure and ground state.", "Its volume ends 7% smaller than in the measured structure from which it began. The calculation leaves out thermal and zero-point expansion."]}, "run_times": {"this_property": ["Our DFT code, r²SCAN+rVV10 single point with Bader charges (42 atoms, 90 k-points): 24 s on 16 vCPUs (AMD EPYC)."]}}